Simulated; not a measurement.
{"step": "Al(CH3)3F* → Al(CH3)3* + F*", "face": "Rh(111)", "about": "Part of a network of reactions for the thermal atomic layer deposition of Rh on itself. The slab was cut from the crystal at rev-vdW-DF2's lattice (a = 3.811 Å), and is 6.6 Å thick, with its lowest 50% of atoms held. In rev-vdW-DF2's tests of this slab with Cl, CO and an adatom, a finer k-mesh than the energies' moved an energy of adsorption by up to 0.01 eV (0.6%), a wider cell (where the site was the same) by 0.04 eV (2.1%), and more held layers by 0.06 eV (3.0%), where the percentages are of those energies' mean size. The clean slab has no moment in rev-vdW-DF2, but r²SCAN+rVV10 has a magnetic state that is 3 meV an atom lower, which isn't used.", "method": "Plane-wave PAW DFT in our DFT code. rev-vdW-DF2 made the structures and vibrations, from starts that learned potentials proposed, and r²SCAN+rVV10, optB88-vdW and RPBE are single points on those structures. optB88-vdW is close kin to rev-vdW-DF2, so their agreement shows little, and RPBE has no dispersion, so it binds large fragments too weakly. A star marks what is adsorbed. Each fragment is alone in its cell on a clean face, where a film that grows is crowded and rough. Energies are electronic, with no zero-point energy unless they say so. The slab is Rh64, with its lowest 32 atoms held, in a cell of 1.01 nm² by 25 Å, with a dipole correction. Its k-mesh is 2×2 shifted for structures and 3×3 shifted for energies, which are extrapolated from a Gaussian smearing of 0.2 eV. Each energy had a search for lower electronic states. rev-vdW-DF2's also tested for a magnet, and the other methods have spin only where it found one. Wavenumbers are with the slab held still, so by the reduced mass the stretch of a bond to one of its atoms is too low, by up to about half where that atom is much the lighter. Reactants and products are each at their lowest found, and apart, from runs that aren't among those timed here. For a metal complex that any cycle doses, a whole silane, H2, O2, O3 and N2O, that is only among the forms in which it lands from the gas. Atoms count as bonded within 1.22 times the sum of their covalent radii plus 0.1 Å, and hollows of different stacking aren't told apart.", "search": "The learned potential PET-MAD began 36 scans and 80 guesses with the bonds half made, and refined the lowest. Another learned potential climbed from 32 copies of the lowest tops. DFT tried 3 of the lowest paths, and a lower one may exist. Moves between sites and conformers are taken to be faster than the step. One calculator jumped between all these structures, which is the likely cause of any warning on its trajectory's energy.", "known_errors": ["Against 15 barriers of small molecules on Ru, Rh, Ir and NiAl, derived from measurements (three are those of functionals that match molecular beams, one of them RPBE), the mean absolute error was 0.41 eV (46% of the mean size) in rev-vdW-DF2, 0.50 (55%) in r²SCAN+rVV10, 0.35 (39%) in optB88-vdW and 0.16 (18%) in RPBE. On average rev-vdW-DF2 put the 7 from the gas 0.56 eV (77%) too low, the 5 splittings on the surface 0.29 eV (31%) too low and the 3 recombinations 0.28 eV (22%) too high. In rev-vdW-DF2, 29 differences between them of over 0.2 eV (0.87 on average) were 58% off, and 86% had the right sign. So rev-vdW-DF2 missed our pass mark (0.2 eV and 25%, with differences under 50% off and 85% right in sign). RPBE met it. Trends between faces are barely tested. No measured case had a halogen, a precursor or a large ligand, or was on Mo or a silicide.", "In all 26 whole reactions that were checked against tabulated enthalpies (of metal halides, carbonyls and RuO₄), all four methods put the way from the gaseous precursor to the film too far uphill, by a mean 1.6 to 1.9 eV a molecule (47% to 57% of the mean size). Their spread doesn't show this error, and how it's shared among the steps is unknown.", "A random 162 steps were searched again on PET-MAD alone, about three times as hard and from another seed. In rev-vdW-DF2 its top was over 0.1 eV lower (about 14% of a typical barrier) in 24, and that much higher in 11. Only 10 of the lower ones were converged saddles that lead to the products, and those were at most 0.5 eV lower.", "As a test of the program alone, VASP made r²SCAN+rVV10 single points on the same structures for 1099 steps of smaller fragments without spin. Its barriers differed from our DFT code's by a mean 0.004 eV (0.6% of their mean size), and by at most 0.03."], "outcome": "On the lowest proposed path DFT couldn't converge this step's saddle, so the barrier is only an estimate, which may be too high or too low. The top is no stationary point: DFT relaxed it with its reacting coordinates held where PET-MAD's path was highest, and with springs on any other bond within the adsorbate that was about to part. ", "reaction_energy_eV": {"rev-vdW-DF2": 0.13, "r²SCAN+rVV10": -0.09, "optB88-vdW": 0.3, "RPBE": 0.6, "range": "0.69 eV, 246% of their mean size (0.39 eV without RPBE)", "signs": "differ"}, "in_rev-vdW-DF2": {"apart": {"Al(CH3)3F*": "C to 1 Rh; F to 1 Rh", "Al(CH3)3*": "Al to 3 Rh; C to 1 Rh (×2)", "F*": "F to 3 Rh"}, "at_the_top": {"bonds_to_the_slab_Å": {"Al1–Rh(s)": [2.49, 2.49, 2.5], "C6–Rh(s)": [2.14], "C10–Rh(s)": [2.14], "F14–Rh(s)": [1.99]}, "own_bonds_Å": {"Al1–C2": 1.97, "Al1–C6": 2.42, "Al1–C10": 2.42}, "bader_charge_e": 0.28, "bader_charges_e": {"Al1": 2.1, "C2": -0.7, "C6": -0.35, "C10": -0.35, "F14": -0.63}, "work_function_eV": {"clean": 5.43, "with_it": 5.0}, "d_band_centre_of_the_bonded_atoms_when_clean_eV": -1.77, "largest_move_of_a_slab_atom_Å": 0.16, "wavenumbers_cm-1": "147i 97i 90i 86 87 104 108 138 155 158 187 251 299 308 414 420 424 617 623 627 668 693 711 715 1184 1185 1190 1352 1356 1377 1379 1403 1406 2654 2678 2902 2904 2941 2990 2991 3016 3031", "structure_Å": "Al1 0.00 0.00 2.02; C2 -0.49 0.29 3.90; H3 -0.73 -0.64 4.43; H4 -1.39 0.93 3.94; H5 0.30 0.80 4.47; C6 1.98 1.38 2.14; H7 2.40 0.54 2.72; H8 2.84 2.09 2.01; H9 1.25 1.95 2.72; C10 -0.22 -2.41 2.12; H11 -1.09 -2.05 2.70; H12 0.71 -2.37 2.72; H13 -0.43 -3.50 1.99; F14 2.91 -1.69 2.06; Rh(s) 1.46 0.78 0.15; Rh(s) 0.06 -1.64 0.15; Rh(s) -1.29 0.75 0.02; Rh(s) 2.82 -1.62 0.08"}}, "doubts": ["Some of these results are doubtful; see the notes after them."], "notes_on_the_results": {"doubts": ["Al(CH3)3F* has a pose 1.31 eV lower in rev-vdW-DF2 that counts as broken, though its Al–C distance is only 2.74 Å, so its energy depends on where a bond is taken to end."]}, "run_times": ["a search for a fragment's poses with the learned potential PET-MAD (78 atoms): 1,180 s on 16 vCPUs (Intel Xeon).", "a search for a step's saddles with the learned potential PET-MAD (78 atoms): 6,346 s on 16 vCPUs (Intel Xeon).", "rev-vdW-DF2 search for a saddle and its ends in our DFT code, with the learned potential PET-MAD choosing the steps (78 atoms): 8,731 s on 16 vCPUs (Intel Xeon).", "rev-vdW-DF2 relaxation of a slab in our DFT code (64 atoms): 27 s on 16 vCPUs (AMD EPYC).", "rev-vdW-DF2 single point on a slab in our DFT code, with a search for lower electronic states, 3 runs (64 to 78 atoms): 18 to 764 s each on 16 vCPUs (AMD EPYC, Intel Xeon).", "r²SCAN+rVV10 single point on a slab in our DFT code, with a search for lower electronic states, 2 runs (64 to 78 atoms): 101 to 206 s each on 16 vCPUs (AMD EPYC).", "optB88-vdW single point on a slab in our DFT code, with a search for lower electronic states, 2 runs (64 to 78 atoms): 40 to 170 s each on 16 vCPUs (AMD EPYC, Intel Xeon).", "RPBE single point on a slab in our DFT code, with a search for lower electronic states, 2 runs (64 to 78 atoms): 29 to 130 s each on 16 vCPUs (AMD EPYC, Intel Xeon).", "searches for saddles and their ends with a learned potential, and not DFT (78 atoms): 33 s on one shared H100.", "rev-vdW-DF2 force constants of an adsorbate by finite differences in our DFT code, 3 runs (78 atoms): 433 to 1,522 s each on 16 vCPUs (AMD EPYC, Intel Xeon)."]}